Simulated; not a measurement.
{"formula": "Hf2CuSi", "space_group": "P2_1/m", "property": "plasma frequency and Fermi velocity", "method": {"name": "r²SCAN", "program": "The DFT code and BoltzTraP2 26.3.1", "known_error": "In our tests on 28 metals, its plasma frequencies missed the measured ones by 13% in the median and were mostly too high, most of all in the magnets Fe and FeSn, at 1.7 and 2.6 times the measured."}, "notes": ["BoltzTraP2 interpolated the bands from 1100 irreducible k-points. The sums over the Fermi surface are at 300 K, without spin–orbit coupling. The plasma frequency is Drude's, unscreened. All electrons are taken to have one mean free path λ, which isn't calculated. Correlations that make electrons heavier are left out."], "structure": {"cell": {"a": 5.283, "b": 3.677, "c": 7.568, "beta": 110.81}, "sites": [["Hf", "2e", 0.2076, 0.25, 0.4242], ["Hf", "2e", 0.2089, 0.25, 0.93], ["Cu", "2e", 0.6473, 0.25, 0.7878], ["Si", "2e", 0.6494, 0.25, 0.2886]], "relaxed_in": "r²SCAN", "starting_structure": "a calculated one from the Alexandria database"}, "values": {"plasma_frequency_eV": 3.77, "rms_fermi_velocity_1e5_m_per_s": 3.59, "resistivity_times_mean_free_path_1e-16_ohm_m2": 13.2, "lowest_plasma_frequency_eV": 2.87, "highest_plasma_frequency_eV": 4.75, "resistivity_times_mean_free_path_along_best_axis_1e-16_ohm_m2": 8.65, "resistivity_times_mean_free_path_along_worst_axis_1e-16_ohm_m2": 23.1}, "ground_state": {"method": "r²SCAN", "program": "dft", "energy_above_hull_meV_per_atom": 55, "magnetic_order": "none"}, "notes_on_the_results": {"notes": ["The plasma frequency is 4.75 eV along b, 3.43 at 5° from a and 2.87 at 5° from the normal to the ab plane, with a root mean square of 3.77. On their own k-mesh, these sums have 0.73 states per eV and atom at the Fermi level.", "The resistivity times λ is 8.65 × 10⁻¹⁶ Ω m² along b, 14.7 at 8° from a and 23.1 at 8° from the normal to the ab plane, with a harmonic mean of 13.2."]}, "run_times": {"this_property": ["r²SCAN single point with band energies, 5 runs (8 atoms, 324 k-points): from 8 s (bands at 162 k-points) to 18 s (bands at 1,100 k-points) on 16 vCPUs (AMD EPYC), summing to 72 s.", "BoltzTraP2, band interpolation and Boltzmann transport, 3 runs (8 atoms, 6 bands): from 3 s (162 irreducible k-points) to 7 s (1,100 irreducible k-points) on 4 vCPUs (AMD EPYC), summing to 14 s.", "Together these used 20 vCPU-minutes."]}}